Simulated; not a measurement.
{"formula": "Hg2SiF6", "space_group": "P-1", "property": "relaxed structure and formation energy", "method": {"name": "r²SCAN+rVV10", "program": "our DFT code", "known_error": "On layered crystals in our tests, it missed measured formation enthalpies by 0.08 eV per atom and volumes by 1.9% on average; but in 131 F-rich crystals, r²SCAN+rVV10, mostly without a U, made every volume smaller than the measured one, by 6% on average. Its competing phases and elements may have used any of our builds. Put on one zero, their energies agreed within 0.13 meV per atom in nine of ten, but about one magnetic run in fifty ended in another state."}, "notes": ["The values with spin–orbit coupling rest on a further run, with no atom moved. All the others leave it out. In our tests on six compounds, our DFT code and VASP differed by 0.01 eV per atom on average in the coupling's effect on the formation energy.", "The hull is built from a list of measured and predicted phases of these elements, in the same method. Most of those were relaxed by a learned potential and then loosely by DFT, which in a few left the potential's cell as it was.", "A label such as F1 counts that element's sites, in the structure's order.", "Our list of phases has no other structure of this formula, so none was compared.", "The gap of a halide in r²SCAN+rVV10 is typically 25 to 35% too narrow, by our tests."], "values": {"formation_energy_eV_per_atom": -2.539, "energy_above_hull_meV_per_atom": 0, "cohesive_energy_eV_per_atom": 3.83, "band_gap_eV": 3.34, "gap_is_direct": true, "least_direct_gap_eV": 3.34, "density_g_per_cm3": 7.02, "volume_Å3_per_atom": 14.27, "magnetic_order": "none", "formation_energy_with_spin_orbit_eV_per_atom": -2.528, "band_gap_with_spin_orbit_eV": 3.32, "least_direct_gap_with_spin_orbit_eV": 3.32, "dimensions_of_bonding": 2, "is_polar": false, "nearest_neighbours_Å": {"Si–F": 1.68, "Hg–F": 2.2}, "neighbours": {"Hg": "3 F (1 at 2.20, 1 at 2.53 and 1 at 2.63 Å) and 1 Hg at 2.52 Å [HgF₃, with angles of 70, 78 and 87°; 2 more F at 2.84 to 2.86 Å]", "Si": "6 F (2 at 1.68, 2 at 1.69 and 2 at 1.72 Å) [SiF₆ octahedron]", "F1": "1 Si at 1.68 Å", "F2": "1 Si at 1.69 Å and 2 Hg at 2.53 and 2.63 Å", "F3": "1 Si at 1.72 Å and 1 Hg at 2.20 Å (Si–F–Hg 145°)"}, "shortest_distances_of_other_pairs_Å": {"Hg–Si": 3.63}, "lowest_mixture_of_other_formulas": [{"formula": "Hg3SiF6", "space_group": "C2/m", "share_of_atoms": 0.556, "formation_energy_eV_per_atom": -2.32, "structure_is_from": "our own calculations"}, {"formula": "HgSiF6", "space_group": "R-3", "share_of_atoms": 0.444, "formation_energy_eV_per_atom": -2.779, "structure_is_by_analogy": true}], "energy_above_that_mixture_meV_per_atom": -16}, "structure": {"cell": {"a": 4.958, "b": 4.918, "c": 5.527, "alpha": 95.76, "beta": 89.12, "gamma": 106.65}, "sites": [["Hg", "2i", 0.4088, 0.6398, 0.3582], ["Si", "1a", 0, 0, 0], ["F", "2i", 0.1295, 0.8891, 0.7385], ["F", "2i", 0.1979, 0.3371, 0.9713], ["F", "2i", 0.2718, 0.9462, 0.1611]], "relaxed_in": "r²SCAN+rVV10", "before_relaxation": {"source": "a guess, made by putting other elements into another crystal's structure, and relaxing or resizing it with learned potentials", "space_group": "P-1", "cell": {"a": 4.982, "b": 5.243, "c": 5.386, "alpha": 91.84, "beta": 90.83, "gamma": 108.29}, "sites": [["Hg", "2i", 0.4128, 0.6523, 0.3658], ["Si", "1a", 0, 0, 0], ["F", "2i", 0.1556, 0.9175, 0.7485], ["F", "2i", 0.1944, 0.3246, 0.9752], ["F", "2i", 0.2612, 0.9539, 0.1889]]}}, "notes_on_the_results": {"notes": ["DFT reaches this structure both by itself and after a learned potential has taken the relaxation's first steps. No distortion of lower symmetry was looked for, except any that an order of spins or orbitals brings, so the crystal may be unstable against one.", "Through its 3 F, Hg shares an edge with 1 Hg, and corners with 3 Si. Through its 6 F, Si shares corners with 6 Hg.", "The strongest bonds, judged by their lengths, form layers, and the shortest contact between those is Hg–F at 2.63 Å.", "The formation energy is relative to solid Hg, diamond Si and F₂ molecules.", "No moments survive from a start with parallel spins.", "The band gap is direct, at the zone-boundary point k = (0.5, −0.5, 0.5). Here k is in the reciprocal axes of the conventional cell."]}, "run_times": {"relaxation_and_ground_state": ["The learned potential PET-MAD, first guess at the structure, which DFT may not use (9 atoms): 11 s on 4 vCPUs (Intel Xeon).", "Our DFT code, r²SCAN+rVV10 single point, 3 runs (9 atoms): from 5 s (48 k-points) to 11 s (72 k-points, spin-polarised) on 4 vCPUs (AMD EPYC), summing to 27 s.", "Our DFT code, r²SCAN+rVV10 relaxation, 5 runs (9 atoms): from 5 s (72 k-points, 2 steps) to 14 s (80 k-points, 11 steps) on 16 vCPUs, summing to 41 s.", "Our DFT code, r²SCAN+rVV10 single point with band energies (9 atoms, 72 k-points, bands at 259 k-points): 4 s on 16 vCPUs (AMD EPYC).", "Our DFT code, r²SCAN+rVV10 single point with band energies, 2 runs (9 atoms, 72 k-points): 6 s (bands at 15 k-points) and 9 s (bands at 38 k-points) on 4 vCPUs (AMD EPYC).", "Our DFT code, r²SCAN+rVV10+SOC single point with band energies (9 atoms, 48 k-points, bands at 12 k-points): 7 s on 16 vCPUs (AMD EPYC).", "Together these used 17 vCPU-minutes."]}}